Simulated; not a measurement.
{"formula": "Nb2NiAl3", "space_group": "P6_3/mmc", "property": "surface energy and work function", "of": {"face": "(1 0 -1 1)", "termination": "half a plane of Ni, with 2 Al at 0.32 Å beneath it as cut"}, "method": {"name": "r²SCAN on a slab", "program": "dft", "known_error": "In our r²SCAN tests, work functions were 0.2 eV too low on average and up to 0.7 (37 faces of 16 crystals), and five elements' mean surface energies within 21% of measurement; compounds' are untested."}, "notes": ["The slab has no spin, so any moment that Ni would take up at the face is left out.", "The surface stress is rough: in our test on one face of a metal, it went from 0.8 to 1.9 N/m with the mesh and the thickness.", "The cut leaves half of one plane on each side, and a face that ends in a whole plane can have very different values.", "The slab is bare and stoichiometric. A learned potential (PET-OMat) chose its cut and starting positions, from which r²SCAN relaxed it. A reconstruction may have been missed, and no other thickness was tried."], "values": {"surface_energy_J_per_m2": 2.51, "work_function_eV": 4.39, "tensile_surface_stress_averaged_over_directions_N_per_m": 2.3, "outer_atoms_move_out_from_slab_middle_A": {"Ni": -0.39}}, "structure": {"cell": {"a": 5.127, "c": 7.791}, "sites": [["Nb", "4f", "1/3", "2/3", 0.0699], ["Ni", "2a", 0, 0, 0], ["Al", "6h", 0.8324, 0.6648, 0.25]], "relaxed_in": "r²SCAN", "starting_structure": "a calculated one from the Open Quantum Materials Database", "slab": {"atoms": 72, "thickness_A": 11.6, "surface_cell": {"a": 9.33, "b": 10.25, "gamma": 106.0}}}, "ground_state": {"method": "r²SCAN", "program": "dft", "energy_above_hull_meV_per_atom": 0, "magnetic_order": "none"}, "notes_on_the_results": {"notes": ["The cut breaks 30.5 Nb–Al (2.89 to 2.92 Å), 10.9 Nb–Ni (3.01 Å), 8.7 Al–Al (2.55 Å), 6.5 Nb–Nb (3.15 Å) and 6.5 Ni–Al (2.45 Å) bonds per nm², for the two new faces together.", "Another cut of this face gives 2.44 J/m², as the mean of its two sides.", "Another cut of this face gives 2.45 J/m², as the mean of its two sides."]}, "run_times": {"this_property": ["The learned potential PET-OMat, first guess at the structure, which DFT may not use (12 atoms): 8 s on 4 vCPUs (AMD EPYC).", "The learned potential PET-OMat, screening and relaxations of candidate slabs, 3 runs (at most 112 atoms): from 63 s (1 face) to 1.8 min (12 faces) on 16 vCPUs, summing to 4.0 min.", "r²SCAN relaxation in a fixed cell, 5 runs (cell with vacuum): from 10 s (24 atoms, 64 k-points, 5 steps) to 3.9 min (72 atoms, 16 k-points, 7 steps) on 16 vCPUs, summing to 7.3 min.", "r²SCAN single point, 6 runs: from 21 s (24 atoms, 121 k-points, cell with vacuum) to 2.9 min (72 atoms, 36 k-points, cell with vacuum) on 16 vCPUs (Intel Xeon), summing to 11 min.", "r²SCAN single point, 3 runs (12 atoms): from 23 s (1,089 k-points) to 2.3 min (1,122 k-points) on 4 vCPUs (Intel Xeon), summing to 3.8 min.", "Together these used 6.1 vCPU-hours.", "These runs were for 5 cuts of its faces together."]}}